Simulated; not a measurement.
{"formula": "Mo3Ga", "space_group": "Pm-3n", "property": "vacancy", "of": {"defect": "Mo vacancy", "charge": 0}, "method": {"name": "r²SCAN supercell, relaxed in a fixed cell", "program": "dft", "known_error": "In 25 pure metals the vacancy's energy was 0.3 eV from the measured one on average and up to 1.1 eV off; no alloy or metallic compound was checked, and of magnetic compounds only two oxides, whose O vacancies were 0.3 and 0.9 eV too high."}, "notes": ["It is in a supercell of 64 atoms that repeats every 9.9 Å.", "In the compound the chemical potential of Mo is at most its element's, and wherever it is lower, the vacancy costs less by as much."], "structure": {"cell": {"a": 4.939}, "sites": [["Mo", "6c", 0.25, 0, 0.5], ["Ga", "2a", 0, 0, 0]], "relaxed_in": "r²SCAN", "starting_structure": "a measured one from the Crystallography Open Database"}, "values": {"formation_energy_with_its_atom_put_in_its_element_eV": 3.05, "the_same_with_no_atom_moved_eV": 3.31, "element_as": "bcc Mo (space group Im-3m)", "change_of_net_moment_muB": 0.0}, "ground_state": {"method": "r²SCAN", "program": "dft", "energy_above_hull_meV_per_atom": 0, "magnetic_order": "none"}, "notes_on_the_results": {"notes": ["Relaxing moves the nearest atoms: 2 Mo by 0.09 Å inwards; 4 Ga by 0.08 Å inwards.", "A learned potential (PET-OMat) gave DFT its first guess, and found no other low minimum by pushing the atoms around this vacancy."]}, "run_times": {"this_property": ["The learned potential PET-OMat, relaxations of a supercell with a vacancy (63 atoms, 1 defect position): 29 s on 16 vCPUs (AMD EPYC).", "r²SCAN relaxation in a fixed cell, 2 runs (3×3×3 k-mesh, 4 steps): 33 s (64 atoms) and 47 s (63 atoms) on 16 vCPUs (AMD EPYC).", "r²SCAN single point, 4 runs (63 atoms): from 26 s (3×3×3 k-mesh) to 2.2 min (256 k-points) on 16 vCPUs (AMD EPYC), summing to 4.9 min.", "r²SCAN single point, 2 runs (8 atoms): 6 s (6×6×6 k-mesh) and 15 s (2,048 k-points) on 4 vCPUs (AMD EPYC).", "Together these used 1.8 vCPU-hours.", "Its runs, timed or not, include those on the perfect crystal, but not any shared ones behind its element's energy."]}}